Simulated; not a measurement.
{"material": "amorphous SiO₂/largely crystalline HfO₂ with an oxide layer of 75% Ga and 25% Sm", "family": "dipole layers between amorphous silica and largely crystalline hafnia", "design": {"dopant": "Ga", "codopant": "Sm", "share": 25}, "added_cations_1e14_per_cm2": {"Ga": 5.44, "Sm": 1.81}, "method": "Learned potentials made this structure. NEP89 quenched the two films, and PET-MAD relaxed them, and then, with every mass set to 25 u, melted the middle of the stack at 5000 K, held it at 3200 K for 4.5 ps, cooled it to 1400 K in 9 ps and then to 100 K, and relaxed it. r²SCAN in our DFT code at 500 eV (PAW, Γ point, dipole correction) then relaxed it for up to 12 steps, towards 0.12 eV/Å. Atoms tagged 0 stayed where the potentials put them, and those tagged 2 moved as one body. The undoped stacks' and crystalline oxides' values were calculated beforehand in our DFT code, with the same PAW files. A threshold shift is the vacuum step of a blank, which is the same stack with a layer of HfO₂, less this stack's. The learned potential is poor for open 4f shells, so it melted Y in place of Sm, and only the DFT relaxation tells the two apart. There Sm is trivalent, with its 4f electrons held in the core, so their levels are left out of the gap.", "check_against_measurements": "This method missed its check: for six elements, differences between mean shifts were 0.32 V off, where 0.25 was allowed and predicting no change gives 0.44. That supports a large change's direction, and not its size. The other quantities are unchecked. No measured shift was compared for Ga. No measured shift was compared for Sm.", "limits": "There is no silicon channel, gate metal or fixed charge, and the layer was put at the interface by hand. The potentials have no explicit long-range electrostatics. PET-MAD's energies favour large dipoles more than r²SCAN's do, so it probably exaggerates differences between layers. The slab's free faces can set its gap. The melt's height is fixed by an assumed volume for each oxide, which the added thickness mostly repeats.", "note": "This is one small glass. Its step scatters from glass to glass by 0.6 to 1.2 V, depending on the layer, so only the mean of many is a prediction. A state's shares are as our DFT code divides it among the atoms, and another division would give other shares.", "caution": "Some of these results are doubtful; see the notes after them.", "zero_of_the_shifts": "The blank only adds HfO₂ to HfO₂, which should shift nothing, yet its vacuum step lies 0.26 ± 0.05 V from that of the stack with no layer, for an unknown cause. So the zero of these shifts is unsure by about that much, and those from the blank were mostly more negative than the measured ones. This layer's mean shift is negative from the blank and positive from the stack with no layer, so the calculation doesn't show which way it moves a threshold.", "threshold_shift_of_all_cells_V": {"mean": -0.118, "standard_error": 0.086, "cells": 127, "mean_from_the_stack_with_no_layer": 0.145}, "r2SCAN": {"vacuum_step_hafnia_less_silica_eV": 0.251, "slab_gap_eV": 3.74, "highest_filled_state_shares": {"O": 0.96, "Si": 0.0, "Hf": 0.04, "Sm": 0.0, "Ga": 0.0}, "lowest_empty_state_shares": {"O": 0.66, "Si": 0.24, "Hf": 0.01, "Sm": 0.06, "Ga": 0.03}, "threshold_shift_V": -1.673, "largest_force_left_eV_per_angstrom": 0.081, "dopants": {"Ga": {"effective_coordination_number": 4.3, "oxygen_bond_angstrom": 1.878, "share_of_its_oxygens_on_Si": 0.41, "share_of_its_oxygens_on_Hf": 0.64}, "Sm": {"effective_coordination_number": 4.32, "oxygen_bond_angstrom": 2.271, "share_of_its_oxygens_on_Si": 0.67, "share_of_its_oxygens_on_Hf": 0.11}}, "Si_O_Si_bridges": 38, "oxygens_on_one_Si": 20, "O_O_bonds": 0}, "structure_from_the_learned_potentials": {"cell_angstrom": [10.5, 10.5, 29.0], "elements": "O O Si O O O O O O Si Si O Si Si Si O O O Si O O O Si O O O Si Si O O Si O O O Si O Si O O Si O O O O O Si O Si O Si Si O O Si Si Si O O O O O Si O O O O Si Si O O O O Hf Hf O Hf O O Hf O Hf O O Hf Hf O Hf O Hf O O O O O O Hf O O O O O Hf O Hf O O Hf Hf O O Hf O O O O O O O O O Hf O O O O Hf O O Hf Hf Hf O O Hf O Hf Hf O O O O O Hf O Sm O O Sm O O O Ga O Ga Ga O O Ga O O O Ga Ga O", "tags": "10000100011111010100010000011110100100011101110110011100100100010010101011121212111122212122221111112211112121212221212212112212111122222222112211111111111111111111", "positions_angstrom": [[5.756, 3.217, 14.504], [2.27, 1.735, 8.516], [4.449, 5.534, 6.318], [8.019, 7.15, 5.326], [8.524, 3.012, 6.55], [8.586, 5.179, 10.887], [5.318, 6.712, 5.577], [0.569, 9.319, 8.766], [6.514, 10.289, 7.816], [2.7, 0.744, 9.748], [4.956, 0.196, 11.412], [5.538, 8.412, 9.56], [0.089, 1.871, 17.887], [0.839, 0.354, 12.359], [6.81, 8.898, 8.633], [0.415, 3.054, 18.966], [5.598, 1.404, 5.953], [8.315, 9.139, 9.314], [6.651, 0.181, 6.218], [6.735, 7.722, 7.523], [9.37, 0.597, 7.969], [6.45, 0.192, 10.865], [8.494, 4.187, 7.663], [1.124, 5.967, 8.441], [9.398, 8.479, 7.016], [2.342, 7.92, 7.294], [1.857, 1.486, 6.928], [9.743, 4.253, 10.278], [4.043, 1.193, 10.503], [5.094, 8.118, 13.981], [6.46, 7.343, 14.216], [7.057, 4.287, 8.363], [6.426, 5.716, 13.787], [2.818, 5.676, 6.224], [5.484, 4.293, 8.708], [9.272, 0.832, 17.892], [4.62, 2.615, 6.45], [8.17, 0.663, 5.781], [8.886, 5.684, 7.246], [4.265, 7.918, 10.502], [9.804, 10.204, 12.07], [2.71, 7.362, 10.077], [1.88, 10.378, 6.696], [4.132, 9.221, 11.502], [0.576, 5.198, 10.661], [1.869, 5.9, 9.914], [4.791, 5.529, 7.913], [4.357, 10.156, 16.649], [4.217, 5.352, 15.241], [1.972, 9.331, 7.929], [1.638, 6.504, 6.974], [9.716, 2.846, 11.124], [0.602, 1.719, 13.17], [4.394, 5.051, 11.238], [9.27, 1.555, 6.646], [6.573, 7.714, 5.904], [1.364, 4.912, 15.154], [0.367, 1.914, 6.369], [4.869, 4.063, 5.718], [4.333, 4.478, 12.72], [4.868, 2.918, 8.052], [9.285, 6.987, 6.364], [3.149, 9.836, 8.921], [4.823, 6.619, 11.285], [9.59, 3.572, 8.691], [6.321, 9.27, 5.431], [5.159, 4.661, 14.14], [9.541, 9.507, 8.272], [1.512, 0.571, 10.852], [3.066, 2.214, 6.131], [3.024, 4.859, 10.367], [0.346, 6.641, 5.973], [4.875, 4.872, 19.349], [8.486, 4.964, 19.426], [10.375, 8.599, 19.011], [3.209, 0.756, 22.137], [10.182, 0.38, 20.134], [8.459, 9.848, 21.658], [4.85, 9.62, 19.522], [6.708, 7.443, 23.672], [6.933, 1.957, 18.144], [5.178, 6.206, 17.965], [10.03, 9.777, 15.088], [6.456, 1.355, 14.309], [10.209, 6.004, 22.148], [3.205, 4.629, 23.622], [8.462, 3.339, 23.245], [3.101, 8.712, 19.391], [4.96, 8.59, 23.243], [5.087, 8.976, 17.477], [1.46, 7.12, 21.856], [4.958, 1.874, 21.852], [4.959, 7.122, 21.854], [3.207, 9.88, 23.605], [6.69, 5.518, 20.079], [8.549, 9.793, 19.387], [8.256, 3.182, 18.767], [1.465, 0.87, 18.122], [5.586, 3.272, 18.392], [6.584, 8.577, 19.587], [10.207, 7.442, 23.671], [3.209, 6.003, 22.149], [3.233, 0.636, 20.083], [1.577, 4.63, 19.516], [0.762, 7.541, 16.268], [10.32, 5.766, 19.924], [6.708, 6.006, 22.146], [3.677, 9.444, 14.042], [10.213, 2.189, 23.665], [3.156, 3.482, 18.991], [8.459, 8.593, 23.243], [3.191, 5.763, 20.11], [8.464, 4.598, 21.666], [1.463, 1.873, 21.846], [1.454, 9.845, 21.658], [9.598, 5.113, 17.147], [6.711, 9.885, 23.615], [7.661, 10.181, 14.43], [4.964, 9.846, 21.659], [10.214, 4.632, 23.623], [1.421, 9.79, 19.578], [3.209, 2.186, 23.672], [6.826, 0.636, 19.729], [4.464, 0.781, 17.851], [4.955, 4.596, 21.666], [4.958, 3.339, 23.247], [2.537, 7.695, 14.434], [6.71, 4.632, 23.617], [2.507, 6.199, 15.876], [6.634, 7.552, 17.693], [10.393, 6.831, 17.852], [10.145, 7.668, 13.438], [8.458, 7.122, 21.854], [10.211, 0.754, 22.139], [6.709, 2.192, 23.668], [1.459, 8.589, 23.243], [6.709, 0.757, 22.14], [3.212, 7.44, 23.674], [10.208, 9.883, 23.614], [8.46, 1.873, 21.852], [9.41, 4.176, 14.101], [1.711, 5.818, 17.873], [1.462, 3.338, 23.244], [1.459, 4.594, 21.663], [8.378, 0.981, 10.942], [5.096, 0.121, 15.309], [7.314, 1.471, 16.207], [8.833, 5.979, 12.875], [7.951, 9.307, 17.49], [7.917, 1.874, 12.869], [7.608, 7.816, 13.138], [10.338, 4.136, 15.782], [8.349, 6.76, 18.424], [8.59, 10.425, 16.142], [3.076, 1.76, 18.632], [1.781, 9.869, 13.238], [2.967, 9.745, 15.974], [0.83, 8.472, 14.65], [6.97, 7.384, 15.732], [5.455, 4.258, 10.307], [4.883, 0.582, 12.978], [9.596, 2.702, 13.066], [8.952, 9.163, 13.565], [0.084, 2.435, 16.379]]}, "structure_after_r2SCAN": {"cell_angstrom": [10.5, 10.5, 29.0], "elements": "O O Si O O O O O O Si Si O Si Si Si O O O Si O O O Si O O O Si Si O O Si O O O Si O Si O O Si O O O O O Si O Si O Si Si O O Si Si Si O O O O O Si O O O O Si Si O O O O Hf Hf O Hf O O Hf O Hf O O Hf Hf O Hf O Hf O O O O O O Hf O O O O O Hf O Hf O O Hf Hf O O Hf O O O O O O O O O Hf O O O O Hf O O Hf Hf Hf O O Hf O Hf Hf O O O O O Hf O Sm O O Sm O O O Ga O Ga Ga O O Ga O O O Ga Ga O", "tags": "10000100011111010100010000011110100100011101110110011100100100010010101011121212111122212122221111112211112121212221212212112212111122222222112211111111111111111111", "positions_angstrom": [[5.995, 3.23, 14.411], [2.27, 1.735, 8.516], [4.449, 5.534, 6.318], [8.019, 7.15, 5.326], [8.524, 3.012, 6.55], [8.525, 5.151, 10.731], [5.318, 6.712, 5.577], [0.569, 9.319, 8.766], [6.514, 10.289, 7.816], [2.767, 0.759, 9.729], [5.081, 0.217, 11.324], [5.526, 8.393, 9.516], [0.498, 1.868, 17.756], [0.978, 0.358, 12.334], [6.81, 8.898, 8.633], [0.831, 3.07, 18.814], [5.598, 1.404, 5.953], [8.327, 9.108, 9.295], [6.651, 0.181, 6.218], [6.735, 7.722, 7.523], [9.37, 0.597, 7.969], [6.543, 0.162, 10.696], [8.494, 4.187, 7.663], [1.124, 5.967, 8.441], [9.398, 8.479, 7.016], [2.342, 7.92, 7.294], [1.857, 1.486, 6.928], [9.766, 4.295, 10.241], [4.135, 1.203, 10.431], [5.349, 8.146, 13.93], [6.707, 7.344, 14.085], [7.057, 4.287, 8.363], [6.607, 5.727, 13.633], [2.818, 5.676, 6.224], [5.484, 4.293, 8.708], [9.674, 0.823, 17.736], [4.62, 2.615, 6.45], [8.17, 0.663, 5.781], [8.886, 5.684, 7.246], [4.276, 7.934, 10.491], [9.965, 10.212, 11.976], [2.707, 7.41, 10.07], [1.88, 10.378, 6.696], [4.219, 9.254, 11.47], [0.515, 5.361, 10.682], [1.857, 5.964, 9.938], [4.791, 5.529, 7.913], [4.698, 10.076, 16.533], [4.503, 5.38, 15.194], [1.972, 9.331, 7.929], [1.638, 6.504, 6.974], [9.916, 2.943, 11.128], [0.751, 1.707, 13.157], [4.384, 5.066, 11.254], [9.27, 1.555, 6.646], [6.573, 7.714, 5.904], [1.648, 4.89, 14.983], [0.367, 1.914, 6.369], [4.869, 4.063, 5.718], [4.434, 4.476, 12.721], [4.868, 2.918, 8.052], [9.285, 6.987, 6.364], [3.149, 9.836, 8.921], [4.811, 6.632, 11.273], [9.59, 3.572, 8.691], [6.321, 9.27, 5.431], [5.38, 4.666, 14.066], [9.541, 9.507, 8.272], [1.597, 0.61, 10.82], [3.066, 2.214, 6.131], [2.974, 4.902, 10.433], [0.346, 6.641, 5.973], [5.339, 4.862, 19.178], [8.959, 4.94, 19.225], [10.839, 8.634, 18.83], [3.685, 0.767, 21.944], [10.655, 0.41, 19.932], [8.934, 9.859, 21.465], [5.337, 9.636, 19.361], [7.183, 7.454, 23.478], [7.354, 1.938, 18.008], [5.664, 6.164, 17.782], [10.28, 9.766, 14.891], [6.677, 1.36, 14.221], [10.684, 6.015, 21.955], [3.68, 4.641, 23.429], [8.938, 3.35, 23.051], [3.569, 8.749, 19.213], [5.436, 8.602, 23.049], [5.55, 8.954, 17.3], [1.936, 7.131, 21.663], [5.433, 1.886, 21.658], [5.435, 7.133, 21.66], [3.682, 9.891, 23.412], [7.166, 5.494, 19.881], [9.028, 9.789, 19.21], [8.675, 3.136, 18.636], [1.9, 0.899, 17.929], [5.983, 3.206, 18.264], [7.027, 8.559, 19.417], [10.683, 7.453, 23.478], [3.685, 6.014, 21.955], [3.669, 0.68, 19.897], [2.026, 4.657, 19.329], [0.991, 7.505, 16.032], [10.777, 5.789, 19.746], [7.184, 6.017, 21.952], [3.898, 9.427, 13.946], [10.688, 2.2, 23.472], [3.568, 3.523, 18.725], [8.935, 8.605, 23.05], [3.653, 5.763, 19.904], [8.94, 4.609, 21.472], [1.939, 1.885, 21.653], [1.93, 9.857, 21.465], [9.971, 5.08, 17.114], [7.187, 9.897, 23.421], [7.881, 10.185, 14.295], [5.44, 9.858, 21.466], [10.689, 4.643, 23.429], [1.901, 9.825, 19.395], [3.684, 2.197, 23.478], [7.247, 0.617, 19.573], [4.861, 0.728, 17.693], [5.43, 4.607, 21.472], [5.434, 3.35, 23.053], [2.772, 7.677, 14.19], [7.185, 4.644, 23.423], [2.762, 6.212, 15.696], [7.072, 7.54, 17.533], [10.776, 6.875, 17.718], [10.371, 7.686, 13.227], [8.933, 7.134, 21.661], [10.686, 0.766, 21.945], [7.184, 2.203, 23.474], [1.935, 8.601, 23.049], [7.184, 0.768, 21.946], [3.687, 7.451, 23.481], [10.684, 9.895, 23.42], [8.936, 1.885, 21.658], [9.604, 4.153, 14.098], [2.102, 5.878, 17.68], [1.937, 3.35, 23.051], [1.935, 4.606, 21.47], [8.538, 1.017, 10.789], [5.291, 0.157, 15.169], [7.661, 1.489, 16.044], [9.046, 5.94, 12.76], [8.364, 9.311, 17.323], [8.085, 1.907, 12.753], [7.786, 7.835, 12.944], [10.654, 4.126, 15.703], [8.788, 6.809, 18.294], [8.915, 10.452, 15.975], [3.52, 1.788, 18.434], [1.972, 9.888, 13.163], [3.303, 9.549, 15.938], [1.062, 8.451, 14.437], [7.373, 7.352, 15.538], [5.409, 4.266, 10.292], [5.086, 0.624, 12.87], [9.766, 2.696, 13.051], [9.134, 9.139, 13.43], [0.449, 2.425, 16.244]]}, "notes_on_the_results": {"known_limit": "Where our DFT code holds a lanthanide's 4f shell in the core, it uses pslibrary's PAW files with an added f projector. That projector was set by agreement with VASP, so a repeat in VASP isn't wholly independent. "}, "run_times": ["melt and quench of 2 cells with the learned potential PET-MAD, 64 runs (164 atoms): 2,119 to 5,181 s each on 4 vCPUs (AMD EPYC, Intel Xeon).", "r²SCAN relaxation in our DFT code, 128 runs (164 atoms): 123 to 855 s each on 16 vCPUs (AMD EPYC, Intel Xeon).", "HSE06 single point in our DFT code, 4 runs (164 atoms): 440 to 937 s each on 16 vCPUs (AMD EPYC, Intel Xeon)."]}